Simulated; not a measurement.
{"formula": "MgBe2P2", "space_group": "P-3m1", "property": "electronic permittivity and Born charges", "method": {"name": "HSE06 perturbation theory, with the ions held, on the structure from r²SCAN", "program": "dft", "known_error": "In our tests of HSE06 on 19 crystals without moments, the electronic permittivity was typically 2% from the measured one, and at worst 35% too low."}, "notes": ["The indices and the reflectance, at normal incidence, hold well below the gap and above the vibrations, and the polarisability is by Clausius and Mossotti's relation. A single permittivity is a mean over directions, and the single index and the reflectance follow from the mean electronic permittivity. The principal indices are listed lowest first, and the birefringence is their spread.", "Tensors have x along a and y in the plane of a and b, and a Born tensor is that of the atom at its site's listed position, with a row for each direction of the field.", "The structure's stability wasn't tested in HSE06."], "caution": "Some of these results are doubtful; see the notes after them.", "structure": {"cell": {"a": 3.645, "c": 6.203}, "sites": [["Mg", "1a", 0, 0, 0], ["Be", "2d", "1/3", "2/3", 0.3738], ["P", "2d", "1/3", "2/3", 0.7329]], "relaxed_in": "r²SCAN", "starting_structure": "a calculated one from the Materials Project"}, "values": {"electronic_permittivity": 8.55, "refractive_index": 2.92, "principal_refractive_indices": [2.912, 2.912, 2.949], "birefringence": 0.037, "reflectance_below_the_gap": 0.24, "electronic_polarisability_Å3_per_formula_unit": 12.2, "electronic_permittivity_tensor": [[8.48, 0, 0], [0, 8.48, 0], [0, 0, 8.7]], "born_charges_e": [{"site": "Mg", "mean": 2.67, "tensor": [[2.39, 0, 0], [0, 2.39, 0], [0, 0, 3.22]]}, {"site": "Be", "mean": 1.42, "tensor": [[1.47, 0, 0], [0, 1.47, 0], [0, 0, 1.31]]}, {"site": "P", "mean": -2.75, "tensor": [[-2.67, 0, 0], [0, -2.67, 0], [0, 0, -2.92]]}]}, "ground_state": {"method": "r²SCAN", "program": "dft", "energy_above_hull_meV_per_atom": 0, "magnetic_order": "none"}, "notes_on_the_results": {"notes": ["Where the gap without exact exchange is narrow or closed, as it is here, HSE06's electronic permittivity can be far off.", "The remaining notes are on the crystal's structure and ground state.", "At its size, the gap in r²SCAN is typically 20 to 40% too narrow, by our tests, and can be under half the real one."]}, "run_times": {"this_property": ["HSE06 single point (5 atoms, 36 k-points): 4 s on 16 vCPUs (AMD EPYC).", "HSE06 DFPT permittivity and Born charges with their ground state (5 atoms, 36 k-points, further k-points of its own for the field's response): 26 s on 16 vCPUs (AMD EPYC).", "Together these used 8.0 vCPU-minutes."]}}